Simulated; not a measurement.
{"property": "core-level binding energies and their shifts (XPS)", "surface": "bare α-Al₂O₃(0001)", "species": "SiF2 (silicon difluoride), after a reaction on the surface. It is split into Si (bonded to the surface's O) and 2 × F (bonded to the surface's Al). Within the adsorbate 2 Si–F bonds opened. Within the slab 2 Al–O bonds formed.", "structure_from": "r²SCAN+rVV10 in our DFT code relaxed it, after a search with a learned potential. That search was for the whole adsorbate and met this product on the way, so other products may lie lower, and the barrier to it wasn't calculated. In that functional it lies at -3.72 eV from the clean slab and the free adsorbate.", "series": ["Core levels of the products of the adsorption of SiF2 on bare oxides, changing the oxide", "Core levels of the products of the adsorption of SiF2 on α-Al₂O₃(0001), changing how the surface is ended"], "slab": "The slab was cut from the bulk crystal, with 4 Al–O₃–Al layers, of which the lowest is held. Its back is bare and relaxed. Here its cell has 56 Al, 84 O, Si and 2 F in all, on 1.37 nm², which makes 0.73 of the added species per nm².", "definition": "A binding energy is the energy that takes one electron out of that atom's core shell, with the other electrons relaxed and the nuclei held, as in the main line of an X-ray photoelectron spectrum (XPS). It counts from the clean face's vacuum level, with the substrate's own lines held where they are on the clean face, as spectra are aligned in practice. A measured spectrum counts from the sample's Fermi level, and so lies several eV lower, so it's the distances between the lines here, the substrate's included, that compare with one. A shift is this line less the other, so that a positive one is a higher binding energy. Its initial-state part is the change in the depth of the shell's Kohn–Sham level without a hole, and its final-state part is the rest, which is negative where the hole is better screened. Satellites, multiplets and vibrations are left out.", "method": "Plane-wave PAW DFT in VASP 6.6.1, in r²SCAN, HSE06 and PBEsol, all on that one structure, with a cutoff of 450 eV, real-space projectors, Gaussian smearing of 0.05 eV, the Γ point, and the Coulomb kernel cut off across the vacuum. The PAW files are Al_GW, O, Si_GW and F. Each energy is the difference of two self-consistent total energies, with and without the hole (ΔSCF). The hole is spherical and has no spin, and the rest of the core is frozen. The runs have no spin. The electron leaves the slab. Our own classical correction turns the thin slab, with a hole in every cell, into a thick solid with one hole. It treats the hole as a charge in a layered dielectric (after Komsa and Pasquarello, Phys. Rev. Lett. 110, 095505, 2013), whose permittivity is the slab's own answer to a field in r²SCAN. With a hole the bands' fillings are held, with few or no empty bands, so VASP's warnings of too few bands and of their order are expected. The energy is minimised until a step gains under 3 meV, or for at most 16 steps (twice, if those still gain over 30), in PBEsol from the ground state's orbitals, and then in each other functional from the last one's. That aims at the state which grows out of the ground state, though where the hole pulls an empty level down, electrons can drift into it. Charges are Bader's, from critic2, and count the hole's own. They're only a rough guide to a shift, since a hole makes its atom's basin swell, and the border between two atoms of one element moves easily. So a species' gain of Bader electrons overstates what the hole draws from the slab, most of all where its atom is bonded to the surface. A bond here is a distance within about 0.4 Å of the sum of two covalent radii.", "scale": "The calculation gives only differences, so each functional is made to match one measured line of each element, which no shift depends on: Si 2p3/2 at 107.1 eV in SiH4 gas (our estimate from the 107.3 eV that Ozaki et al., 2016 give for Si 2p, which we take for the doublet's centre); F 1s at 694.31 eV in HF gas (as given by Beach, 1985); O 1s at 539.9 eV in H2O gas (as given by Ozaki et al., 2016); Al 2p3/2 at 72.7 eV from the Fermi level in aluminium (as given by Preobrajenski et al., 2021), with HSE06 made to match r²SCAN on AlCl3 gas instead. ", "known_errors": "Our lab check was on OH, water and small molecules on oxides, half of them on TiO₂. r²SCAN missed 14 measured shifts between two lines of one element in one sample by 0.30 eV on average, or 11% of their mean size (HSE06 by 0.31 eV and PBEsol by 0.29 eV), and by 1.1 at most, and had the right sign in 14 of the 14 of 0.2 eV or more. It missed 4 distances between lines of unlike elements by 0.34 eV on average, or 0.16% (HSE06 by 0.26 eV and PBEsol by 0.53 eV), and by 0.5 at most. That met our own marks. It had no case like this one, with such a species on this sort of substrate, so these values' errors may be larger. The scale of Al is set in a metallic crystal, and carries over to other materials less well. On such scales r²SCAN's binding energies of gases were off from measurements by -0.1 to +0.1 eV for Sn, -1.2 to -0.3 eV for Ti, -1.1 to -0.3 eV for Cr, +0.3 to +0.4 eV for Fe and +0.2 to +0.9 eV for Co (at most 0.3%), and no other element was tested. A distance between such a line and another element's has that error too, and shifts between like compounds should be surer. On the molecules by which we chose the PAW files, r²SCAN's shifts differed on average from those of all-electron PySCF, whose whole core relaxes, by 0.18 eV for Si (7%; 6 molecules; 0.11 eV in the final-state part alone), 0.03 eV for F (3%; 8 molecules; 0.01 eV in the final-state part alone), 0.03 eV for O (2%; 8 molecules; 0.05 eV in the final-state part alone) and 0.15 eV for Al (6%; 6 molecules; 0.09 eV in the final-state part alone). In tests on a few insulators and semiconductors, a line moved by 0.03 eV on average and 0.16 at most with the holes twice as far apart, at the same coverage (21 holes, in PBEsol); by 0.03 eV on average and 0.10 at most with a thicker slab (9 holes, in PBEsol); by 0.01 eV on average and 0.08 at most with a finer k-mesh (15 holes, in PBEsol); by 0.03 eV on average and 0.13 at most with a cutoff of 600 eV and exact projectors (9 holes, in r²SCAN). Between our thin slabs of one compound, the distance of the substrate's own lines from each other varies by up to about 0.4 eV (0.7 in SrTiO₃). No shift of a surface species from a free molecule was checked against measurements, and such a one also has the error of the face's vacuum level. The lines are for this coverage, and include the field of the species in the other cells. In three PBEsol tests outside metals, a quarter of the coverage moved a line by 0.14 to 0.37 eV, or 14 to 27% of the species' change to the vacuum level. A line also depends on its structure: bonds 0.02 Å shorter moved one molecule's Hf 4f by 0.22 eV.", "substrate": {"about": "Its own lines are of a hole on one atom near the clean slab's middle, which is only 3 Å under its outermost atoms, moved by their initial-state shifts to the mean of that element's atoms there.", "binding_energy_eV": {"Al 2p3/2": {"r²SCAN": 78.69, "HSE06": 78.57, "PBEsol": 78.47}, "O 1s": {"r²SCAN": 535.34, "HSE06": 535.24, "PBEsol": 535.46}}, "electronic_permittivity_in_the_slab's_middle_in_r²SCAN": 3.2, "change_of_the_vacuum_level_from_the_clean_face's_in_r²SCAN_eV": 1.5}, "lines": [{"line": "Si 2p3/2", "atom": "Si1", "which_is": "Si, bonded to 3 O of the surface", "atoms_like_it_with_itself": 1, "bond_lengths_ang": {"surface O": [1.81, 1.82, 1.89]}, "height_over_the_clean_face's_outermost_heavy_atom_ang": 1.1, "binding_energy_eV": {"r²SCAN": 106.46, "HSE06": 106.57, "PBEsol": 106.49}, "shifts": [{"from": "free SiF2's Si bonded to 2 F", "eV": {"r²SCAN": -3.75, "HSE06": -3.78, "PBEsol": -3.7}, "initial-state_part_in_r²SCAN_eV": -1.6, "final-state_part_in_r²SCAN_eV": -2.15}], "in_r²SCAN": {"bader_charge_without_and_with_the_hole_e": [1.7, 1.98], "species'_gain_of_bader_electrons_with_the_hole": 0.66, "correction_for_the_hole's_images_already_included_eV": 2.25}}, {"line": "F 1s", "atom": "F2", "which_is": "F, bonded to Al of the surface", "atoms_like_it_with_itself": 2, "bond_lengths_ang": {"surface Al": [1.65]}, "height_over_the_clean_face's_outermost_heavy_atom_ang": 2.2, "binding_energy_eV": {"r²SCAN": 688.91, "HSE06": 688.82, "PBEsol": 688.99}, "shifts": [{"from": "free SiF2's F bonded to Si", "eV": {"r²SCAN": -4.31, "HSE06": -4.3, "PBEsol": -4.22}, "initial-state_part_in_r²SCAN_eV": -3.34, "final-state_part_in_r²SCAN_eV": -0.97}], "in_r²SCAN": {"bader_charge_without_and_with_the_hole_e": [-0.86, 0.0], "species'_gain_of_bader_electrons_with_the_hole": 0.14, "range_of_the_like_atoms'_initial-state_shifts_from_this_one_eV": [0.0, 0.09], "correction_for_the_hole's_images_already_included_eV": 2.43}}, {"line": "O 1s", "atom": "O3", "which_is": "surface O bonded to 3 Al, and to Si of the species", "atoms_like_it_with_itself": 3, "bond_lengths_ang": {"Al": [1.88, 1.89, 2.11], "species Si": [1.81]}, "height_over_the_clean_face's_outermost_heavy_atom_ang": -0.1, "binding_energy_eV": {"r²SCAN": 536.38, "HSE06": 536.28, "PBEsol": 536.46}, "shifts": [{"from": "the substrate's own line", "eV": {"r²SCAN": 1.04, "HSE06": 1.05, "PBEsol": 1.0}, "initial-state_part_in_r²SCAN_eV": 0.96, "final-state_part_in_r²SCAN_eV": 0.08}], "in_r²SCAN": {"bader_charge_without_and_with_the_hole_e": [-1.69, -0.99], "range_of_the_like_atoms'_initial-state_shifts_from_this_one_eV": [-0.07, 0.15], "correction_for_the_hole's_images_already_included_eV": 2.18}}, {"line": "Al 2p3/2", "atom": "Al4", "which_is": "surface Al bonded to 3 O, and to F of the species", "atoms_like_it_with_itself": 2, "bond_lengths_ang": {"O": [1.72, 1.74, 1.87], "species F": [1.65]}, "height_over_the_clean_face's_outermost_heavy_atom_ang": 0.5, "binding_energy_eV": {"r²SCAN": 78.28, "HSE06": 78.22, "PBEsol": 78.18}, "shifts": [{"from": "the substrate's own line", "eV": {"r²SCAN": -0.41, "HSE06": -0.35, "PBEsol": -0.29}, "initial-state_part_in_r²SCAN_eV": -1.04, "final-state_part_in_r²SCAN_eV": 0.63}], "in_r²SCAN": {"bader_charge_without_and_with_the_hole_e": [2.49, 3.0], "correction_for_the_hole's_images_already_included_eV": 2.24}}, {"line": "O 1s", "atom": "O5", "which_is": "surface O bonded to 5 Al", "atoms_like_it_with_itself": 2, "bond_lengths_ang": {"Al": [1.86, 1.95, 2.04, 2.09, 2.12]}, "height_over_the_clean_face's_outermost_heavy_atom_ang": -2.2, "binding_energy_eV": {"r²SCAN": 535.71, "HSE06": 535.61, "PBEsol": 535.83}, "shifts": [{"from": "the substrate's own line", "eV": {"r²SCAN": 0.37, "HSE06": 0.37, "PBEsol": 0.37}, "initial-state_part_in_r²SCAN_eV": 0.4, "final-state_part_in_r²SCAN_eV": -0.03}], "in_r²SCAN": {"bader_charge_without_and_with_the_hole_e": [-1.7, -0.99], "range_of_the_like_atoms'_initial-state_shifts_from_this_one_eV": [0.0, 0.2], "correction_for_the_hole's_images_already_included_eV": 2.03}}, {"line": "Al 2p3/2", "atom": "Al6", "which_is": "surface Al bonded to 5 O", "atoms_like_it_with_itself": 1, "bond_lengths_ang": {"O": [1.71, 1.73, 1.81, 2.09, 2.12]}, "height_over_the_clean_face's_outermost_heavy_atom_ang": -0.7, "binding_energy_eV": {"r²SCAN": 78.77, "HSE06": 78.68, "PBEsol": 78.58}, "shifts": [{"from": "the substrate's own line", "eV": {"r²SCAN": 0.07, "HSE06": 0.1, "PBEsol": 0.1}, "initial-state_part_in_r²SCAN_eV": -0.12, "final-state_part_in_r²SCAN_eV": 0.19}], "in_r²SCAN": {"bader_charge_without_and_with_the_hole_e": [2.48, 2.92], "correction_for_the_hole's_images_already_included_eV": 2.1}}], "agreement_of_the_functionals": {"shifts_whose_sign_they_agree_on": 5, "shifts_whose_sign_they_disagree_on": 0, "other_shifts_within_0.1_eV_of_zero_in_one_or_more": 1, "their_mean_span": "0.06 eV, or 4% of the shifts' mean size"}, "clean_face's_top_atoms'_binding_energies_in_r²SCAN_eV": ["Al bonded to 3 O, 0.0 Å deep: 79.04", "O bonded to 3 Al, 0.1 Å deep: 535.48", "Al bonded to 6 O, 1.0 Å deep: 78.19", "Al bonded to 6 O, 1.3 Å deep: 78.65"], "structure": {"about": "In Å, with z along the outward normal. The atoms with lines are numbered, and the rest of the species and the slab's nearest atoms follow.", "cell_ang": [[12.576, 0.0, 0.0], [-6.288, 10.891, 0.0], [0.0, 0.0, 19.0]], "atoms": ["Si1 0.00 0.00 0.00", "F2 -1.02 -2.67 1.11", "O3 -0.39 1.36 -1.13", "Al4 -1.03 -2.76 -0.54", "O5 3.78 1.41 -3.27", "Al6 2.67 0.47 -1.73", "F -1.92 2.03 1.11", "Al -2.02 2.10 -0.54", "O 4.19 -0.13 -1.21", "O -2.28 -3.69 -1.26", "O 2.28 2.08 -1.26", "O 0.50 -3.22 -1.25", "O 1.23 -0.51 -1.24", "Al 2.59 0.47 -4.35", "O -1.15 -0.99 -1.13", "Al 0.75 2.55 -2.04", "Al 3.46 3.09 -2.31", "Al 5.33 0.98 -2.02", "Al 5.31 0.96 -4.63", "O 2.77 -1.02 -3.20", "Al -0.14 -0.09 -2.64", "O 1.09 1.05 -3.35", "O 4.89 2.52 -1.21", "O 5.57 -0.47 -3.36", "O 6.37 1.94 -3.35", "O 3.98 -0.01 -5.54", "O -0.60 2.98 -3.33", "O 2.28 1.91 -5.55", "O -3.13 0.98 -1.26", "Al 4.43 -1.61 -2.28", "O -1.69 0.38 -3.40"]}, "run_times": ["the ground state of a slab in VASP, in PBEsol and then r²SCAN and then HSE06, with its answer to a field (143 atoms): 1,761 s on 16 vCPUs (AMD EPYC).", "a core hole of a slab in VASP, in PBEsol and then r²SCAN and then HSE06, 6 runs (143 atoms): 715 to 1,260 s each on 16 vCPUs (AMD EPYC, Intel Xeon)."]}